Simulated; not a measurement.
{"what": "the O 1s, Si 2p and Ga 2p XPS lines at a defect", "defect": "a vacancy of O", "passivant": "H", "place": "0.7 Å into the amorphous SiO₂ from interface 1, the Ga face, (0001), of GaN under SiO₂", "stack": "SiO₂ on the polar faces of GaN", "series": ["XPS lines: the passivants of one O vacancy (at O153, a vacancy of O) in a stack of SiO₂ on the polar faces of GaN, by the passivant"], "model": "The clean cell has 266 atoms and is 11.5 × 11.5 Å in the plane. It repeats 12 Å of GaN and 13 Å of amorphous SiO₂, with no vacuum. In the plane the GaN has r²SCAN's lattice constant (a = 3.184 Å). The film is one small, fully bonded network of about 2.3 g/cm³, which stands in for the glass. Interface 1 has 12 Ga–O bonds to the film. Interface 2 has seven N–Si and four N–Ga bonds to the film, with four Ga atoms in the film beside it. Both faces' bonding was chosen by counting electrons, to fill every bond and to offset the crystal's polarisation. The cell has one threefold Ga atom and three threefold O atoms. The cell is one of 48 networks that were annealed by switching bonds under a model of springs, with six H atoms on chosen sorts of site. The learned potential PET-MAD relaxed the lowest, and r²SCAN chose among eight for a low energy, a clean gap, a small field in the channel and a usual density. The cell was aged until 47 anneals and pushes with PET-MAD proposed nothing that r²SCAN put 0.01 eV lower. r²SCAN then relaxed its atoms and its period. A real interface has many local structures, and this is only one.", "method": "XPS binding energies by ΔSCF in VASP 6.6.1, with plane waves to 420 eV and PAW potentials, in the screened hybrid HSE06, the meta-GGA r²SCAN and the GGA PBEsol, each self-consistent. A binding energy is the total energy with one core electron taken from one atom, less the ground state's, with the atoms held. The valence electrons relax about the hole. The hole is spherical and has no spin, and the other core electrons are frozen, so there are no multiplets, spin–orbit splittings, satellites or widths. The structures were relaxed beforehand in our DFT code's HSE06. The runs have the one k-point (¼, ¼, ¼). The electron leaves the cell, and the hole's periodic images are removed by this study's own solution of Komsa and Pasquarello's model, with the layers' calculated optical permittivities. That leaves a lone hole at its nearest interface, with the thick layer on each side going on for ever, and with any layer of under 8.5 Å between them as it is. No layer has free carriers. The defect has the lowest form that a search found near its site, from starts that were built by rule or proposed by learned potentials. It's named as it was built, and its bonds show what it became. Only a few of the added and near atoms have a hole. Most near ones were picked for a bond to an added atom or for the largest change of their potential in our DFT code, so they aren't typical. Each charge has the spin that a search for lower electronic states found in our DFT code, and keeps it with the hole. Of the charges that stayed at the defect, those given are up to three that HSE06 has lowest as the Fermi level crosses the gap of GaN, with the one at its top, and the neutral one of a bare O vacancy. None under −4 was tried, and those over +4 only for some impurities and added protons. The defect's own images are removed by that model too, with static permittivities, and its cell is lined up with the clean stack at the far atoms. The PAW files are Ga_d, H, N, O and Si_GW. VASP's warning from BRMIX comes once, as a charged cell's run starts from neutral atoms' densities, and is harmless there. Where mixing didn't settle, a run went on by direct minimisation, and any error from FEXCP is that first try's.", "known_errors": "Against measurements, this study's HSE06 values (r²SCAN's at metals) were off on average by 0.32 eV (28.4%) in 55 shifts of atoms at interfaces or defects (with the right sign in 50 of the 51 of 0.3 eV or more), 0.33 eV (12.1%) in 16 shifts between layers (with the right sign in 16 of the 16 of 0.3 eV or more) and 0.42 eV (42% of a typical shift of 1 eV) in 38 lines counted from another element's or from a metal's Fermi level. Our marks are 25% with nine right signs in ten for each of the first two groups, and 0.5 eV for the third. By those, the first misses. Without GeO₂'s values, whose miss led us to change Ge's PAW file, the first group was 0.29 eV (26.6%) off, and the first misses. 49 more measured values have no calculated one. A measured peak's assignment to a bonding is itself often inferred, and some were measured on another shell, as Ga's and Ge's 3d. Of the shifts in the first two groups, O's 12 were 0.50 eV (32.1%) off; Si's 36 were 0.20 eV (10.8%) off; Ga's 6 were 0.39 eV (55%) off, too small. As a test of the frozen core, HSE06's shifts between gas molecules were set against all-electron ΔSCF in PySCF: O 1s was, on average over 15 shifts, 0.02 eV (1%) off; Si 2p was, on average over 5 shifts, 0.26 eV (12%) too large; Ga 2p was, on average over 2 shifts, 0.08 eV (5%) too large. In r²SCAN, a cell of twice the area moved six shifts in three clean stacks by up to 0.04 eV (4% of a shift of 1 eV), and a 4 × 4 mesh of k-points by up to 0.01. A shift between two layers includes this model's interface dipole. Its error can only be judged from the band offsets, which have the functional's own error too. In our DFT code's HSE06 its barrier for holes from GaN into amorphous SiO₂, at its (0001) face, is 1.16 eV (53%) under the median of 4 laboratories' measurements, which span 1.4 eV. In our DFT code's HSE06 its barrier for holes from GaN into amorphous SiO₂, at its (000-1) face, is 1.60 eV (60%) under the median of 2 laboratories' measurements, which span 1.1 eV. Over this study's defects the size checks average 0.02, 0.03 and 0.07 eV at charges 0, ±1 and ±2 (about 9, 3 and 6% of the initial-state changes), though far-reaching forms have none. At ±3 and ±4, where few have one, the correction for the defect's images averages 0.4 eV (25%). No higher charge has one, so those are the least sure. ", "notes": ["With the defect in charge +3, the passivant has left the vacancy's neighbours, and bonds only to O247; Si185 lies 1.4 Å from its own site in the clean stack; H267 lies 6.4 Å from the site of O153, on which it was put.", "With the defect in charge −1, H267 lies 1.9 Å from the site of O153, on which it was put.", "A hole and its periodic images can pull an empty level under the filled ones, and the lowest state then has electrons in that level, which sudden photoemission need not put there. Where that happened or was likely, or the run didn't settle, the value is instead that of the state which direct minimisation reaches from the ground state's orbitals, with no empty bands, of which VASP warns. That is so in PBEsol for Si185 in charge +3 and Ga136 in charge +3."], "conventions": "A shift is positive where the binding energy is higher, and counts from a layer's mean line in the clean stack: O 1s and Si 2p from that of the amorphous SiO₂ and Ga 2p from that of the GaN. A mean line is that of the layer's regular inner atoms, with their mean initial state and the mean screening of up to three of them. A shift's initial-state part is that of the core's Kohn–Sham level in the ground state, and its final-state part is the rest, which comes from how the hole is screened. Each binding energy is calculated as a difference from the same line in a gas, and put on an absolute scale by the measured O 1s at 539.9 eV in H₂O (as given in Huang, J. Chem. Theory Comput., 20, 7990, 2024) and Si 2p at 107.3 eV in SiH₄ (as given in Ozaki, arXiv:1607.05544, 2016). A shift uses no measured value. The valence edge of GaN is its bulk's, at the layer's middle in the clean stack, in each functional's own bands, and a crystal's includes spin–orbit coupling. Its distance from this cell's last filled level is our DFT code's, with r²SCAN's for PBEsol. A measurement from the Fermi level is higher by that level's height over the edge. An IAO charge is an atom's charge in our DFT code's intrinsic atomic orbitals, in HSE06, without the hole. Atoms keep their numbers in the clean stack. A depth counts from the plane that divides two layers, which an interface's own atoms can lie on either side of. Interface 1 is the Ga face, (0001), of GaN under SiO₂. Interface 2 is the N face, (000-1), of GaN under SiO₂. Added atoms follow the last. A change is an atom's binding energy with the defect, less its own in the clean stack. Places in Å count from the defect's centre, with z across the layers. In the model of the images the defect is three Gaussian charges of either sign, at that centre and 4 Å above and below it, which add up to its own and are fitted to the far atoms' levels.", "mean_lines_of_the_clean_stack": [{"line": "Ga 2p", "layer": "GaN", "inner_atoms": 45, "of_which_a_hole_counts_in_the_mean": 1, "shift_eV": "the zero", "Ga 2p binding energy from the valence edge of GaN, less that of gaseous GaCl₃ from the vacuum, eV": {"HSE06": -11.11, "r²SCAN": -10.52, "PBEsol": -10.16}, "standard_deviation_of_their_initial_state_shifts_in_PBEsol_eV": 0.11, "slope_of_the_layer's_initial_state_shifts_along_z_in_PBEsol_eV_per_nm": -0.02, "part of the line that is screening by the other layers, in the continuum model, eV": 0.05}, {"line": "Si 2p", "layer": "amorphous SiO₂", "inner_atoms": 19, "of_which_a_hole_counts_in_the_mean": 3, "shift_eV": "the zero", "Si 2p binding energy from the valence edge of GaN, eV": {"HSE06": 100.65, "r²SCAN": 101.21, "PBEsol": 101.28}, "standard_deviation_of_their_initial_state_shifts_in_PBEsol_eV": 0.14, "slope_of_the_layer's_initial_state_shifts_along_z_in_PBEsol_eV_per_nm": 0.08, "part of the line that is screening by the other layers, in the continuum model, eV": -0.13}, {"line": "O 1s", "layer": "amorphous SiO₂", "inner_atoms": 36, "of_which_a_hole_counts_in_the_mean": 3, "shift_eV": "the zero", "O 1s binding energy from the valence edge of GaN, eV": {"HSE06": 529.62, "r²SCAN": 530.25, "PBEsol": 530.56}, "standard_deviation_of_their_initial_state_shifts_in_PBEsol_eV": 0.16, "slope_of_the_layer's_initial_state_shifts_along_z_in_PBEsol_eV_per_nm": 0.08, "part of the line that is screening by the other layers, in the continuum model, eV": -0.13}], "the_same_atoms_in_the_clean_stack": [{"atom": "O247", "place": "1.1 Å into the amorphous SiO₂ from interface 1", "bonds_angstrom": {"Si201": 1.598, "Ga146": 1.803}, "bond_angles_degrees": [120], "iao_charge": -0.87, "O 1s shift, eV": {"HSE06": -1.47, "r²SCAN": -1.5, "PBEsol": -1.46}, "parts_of_PBEsol's_shift_eV": {"initial_state": -0.56, "final_state": -0.9}}, {"atom": "Si185", "place": "1.8 Å into the amorphous SiO₂ from interface 1", "bonds_angstrom": {"O238": 1.606, "O228": 1.615, "O243": 1.627, "O153": 1.668}, "iao_charge": 1.78, "Si 2p shift, eV": {"HSE06": -0.7, "r²SCAN": -0.71, "PBEsol": -0.71}, "parts_of_PBEsol's_shift_eV": {"initial_state": -0.31, "final_state": -0.4}}, {"atom": "Ga136", "place": "0.8 Å into the GaN from interface 1", "bonds_angstrom": {"N129": 1.903, "N121": 1.941, "N122": 1.974, "O153": 2.153}, "iao_charge": 0.96, "Ga 2p shift, eV": {"HSE06": 0.77, "r²SCAN": 0.69, "PBEsol": 0.64}, "parts_of_PBEsol's_shift_eV": {"initial_state": 0.45, "final_state": 0.19}}], "with_the_defect": [{"charge": "+3", "net_spin_moment_mu_B": 0, "Fermi levels at which our DFT code's HSE06 has it lowest of the charges that stayed at the defect, in eV over the valence edge of GaN where that layer comes nearest, in a gap of 3.21 eV": [0.0, 1.05], "place": "1.6 Å into the amorphous SiO₂ from interface 1", "new_bonds_angstrom": {"Si185–O214": 2.04, "O247–H267": 0.97}, "atoms_with_a_hole": [{"atom": "O247", "which": "bonded to the added H", "place": "1.1 Å into the amorphous SiO₂ from interface 1", "bonds_angstrom": {"H267": 0.97, "Si201": 1.697, "Ga146": 1.935}, "bond_angles_degrees": [116, 120, 122], "iao_charge": -0.73, "O 1s shift, eV": {"HSE06": 3.25, "r²SCAN": 3.16, "PBEsol": 2.95}, "parts_of_PBEsol's_shift_eV": {"initial_state": 3.41, "final_state": -0.46}, "change_eV": {"HSE06": 4.72, "r²SCAN": 4.66, "PBEsol": 4.41}, "parts_of_PBEsol's_change_eV": {"initial_state": 3.98, "final_state": 0.43}}, {"atom": "Si185", "which": "4.3 Å from the defect's centre", "place": "2.5 Å into the amorphous SiO₂ from interface 1", "bonds_angstrom": {"O238": 1.575, "O243": 1.59, "O228": 1.608, "O214": 2.038}, "iao_charge": 1.79, "Si 2p shift, eV": {"HSE06": 2.04, "r²SCAN": 1.87, "PBEsol": 1.79}, "parts_of_PBEsol's_shift_eV": {"initial_state": 2.24, "final_state": -0.45}, "change_eV": {"HSE06": 2.74, "r²SCAN": 2.58, "PBEsol": 2.5}, "parts_of_PBEsol's_change_eV": {"initial_state": 2.54, "final_state": -0.04}}, {"atom": "Ga136", "which": "6.6 Å from the defect's centre", "place": "1.0 Å into the GaN from interface 1", "bonds_angstrom": {"N122": 1.874, "N121": 1.888, "N129": 1.894}, "bond_angles_degrees": [116, 118, 121], "iao_charge": 0.97, "Ga 2p shift, eV": {"HSE06": 2.08, "r²SCAN": 1.95, "PBEsol": 1.9}, "parts_of_PBEsol's_shift_eV": {"initial_state": 1.9, "final_state": 0.0}, "change_eV": {"HSE06": 1.3, "r²SCAN": 1.25, "PBEsol": 1.26}, "parts_of_PBEsol's_change_eV": {"initial_state": 1.44, "final_state": -0.18}}], "near_atoms_angstrom": {"H267": [0.0, 0.0, 0.0], "O247": [0.78, -0.11, -0.57], "O233": [0.13, -0.08, 1.87], "Si201": [2.29, 0.08, 0.18], "Ga146": [0.58, -0.1, -2.49], "O225": [-1.34, -2.11, 0.75], "Si180": [-0.57, -1.56, 2.05], "O229": [-2.54, 0.74, -0.32], "O260": [2.18, 1.3, 1.2], "Si182": [1.11, 1.2, 2.41], "O242": [2.72, -1.25, 0.92], "N128": [-1.22, -0.63, -2.86], "O152": [3.19, 0.46, -1.07], "Ga143": [-2.53, 0.7, -2.17], "O238": [1.09, -3.2, -0.51], "N133": [1.06, 1.73, -2.93], "O250": [-2.55, 0.91, 2.38], "Si185": [1.41, -3.95, 0.84], "Ga136": [4.61, -3.87, -2.68]}, "PBEsol's initial-state changes of the near atoms' lines, with no hole, eV": {"O247 1s": 3.98, "O233 1s": 2.45, "Si201 2p": 2.36, "Ga146 2p": 1.91, "O225 1s": 1.91, "Si180 2p": 2.47, "O229 1s": 1.45, "O260 1s": 1.93, "Si182 2p": 1.91, "O242 1s": 2.1, "N128 1s": 1.28, "O152 1s": 1.54, "Ga143 2p": 1.15, "O238 1s": 2.03, "N133 1s": 1.35, "O250 1s": 1.56}}, {"charge": "+1", "net_spin_moment_mu_B": 0, "Fermi levels at which our DFT code's HSE06 has it lowest of the charges that stayed at the defect, in eV over the valence edge of GaN where that layer comes nearest, in a gap of 3.21 eV": [1.05, 2.6], "place": "0.9 Å into the amorphous SiO₂ from interface 1", "new_bonds_angstrom": {"Ga150–H267": 1.85, "Si185–H267": 1.6}, "atoms_with_a_hole": [{"atom": "O247", "which": "5.8 Å from the defect's centre", "place": "1.1 Å into the amorphous SiO₂ from interface 1", "bonds_angstrom": {"Si201": 1.599, "Ga146": 1.8}, "bond_angles_degrees": [119], "iao_charge": -0.88, "O 1s shift, eV": {"HSE06": -1.14, "r²SCAN": -1.18, "PBEsol": -1.15}, "parts_of_PBEsol's_shift_eV": {"initial_state": -0.24, "final_state": -0.91}, "change_eV": {"HSE06": 0.33, "r²SCAN": 0.32, "PBEsol": 0.31}, "parts_of_PBEsol's_change_eV": {"initial_state": 0.33, "final_state": -0.02}}, {"atom": "Si185", "which": "bonded to the added H", "place": "1.9 Å into the amorphous SiO₂ from interface 1", "bonds_angstrom": {"O238": 1.581, "O243": 1.594, "H267": 1.6, "O228": 1.605}, "iao_charge": 1.69, "Si 2p shift, eV": {"HSE06": 0.11, "r²SCAN": 0.02, "PBEsol": -0.01}, "parts_of_PBEsol's_shift_eV": {"initial_state": 0.62, "final_state": -0.63}, "change_eV": {"HSE06": 0.81, "r²SCAN": 0.73, "PBEsol": 0.7}, "parts_of_PBEsol's_change_eV": {"initial_state": 0.93, "final_state": -0.23}}, {"atom": "Ga136", "which": "3.2 Å from the defect's centre", "place": "1.1 Å into the GaN from interface 1", "bonds_angstrom": {"N122": 1.871, "N129": 1.88, "N121": 1.892}, "bond_angles_degrees": [116, 117, 122], "iao_charge": 0.95, "Ga 2p shift, eV": {"HSE06": 1.5, "r²SCAN": 1.41, "PBEsol": 1.35}, "parts_of_PBEsol's_shift_eV": {"initial_state": 1.33, "final_state": 0.02}, "change_eV": {"HSE06": 0.73, "r²SCAN": 0.72, "PBEsol": 0.7}, "parts_of_PBEsol's_change_eV": {"initial_state": 0.88, "final_state": -0.18}}], "near_atoms_angstrom": {"H267": [0.0, 0.0, 0.0], "Si185": [-0.86, 0.92, 0.98], "Ga150": [-0.46, -0.49, -1.73], "O243": [-1.76, -0.24, 1.6], "O238": [-1.6, 1.95, 0.02], "O228": [0.16, 1.68, 1.96], "N129": [-0.07, 1.29, -2.34], "N135": [0.84, -1.84, -2.12], "Ga136": [1.69, 1.85, -2.0], "O154": [2.84, -1.63, 0.29], "Ga142": [2.64, -1.32, -1.47], "N134": [-2.23, -0.98, -2.27], "Ga145": [-1.46, 2.54, -1.7], "Si204": [-3.06, -1.11, 1.06], "O241": [-2.55, -2.45, 0.31], "N121": [3.05, 0.54, -2.09], "O235": [0.43, -1.52, 3.49], "O247": [-2.21, 5.38, 0.16]}, "PBEsol's initial-state changes of the near atoms' lines, with no hole, eV": {"Si185 2p": 0.93, "Ga150 2p": 0.85, "O243 1s": 0.72, "O238 1s": 0.94, "O228 1s": 0.99, "N129 1s": 1.19, "N135 1s": 0.56, "Ga136 2p": 0.88, "O154 1s": 0.5, "Ga142 2p": 0.49, "N134 1s": 0.49, "Ga145 2p": 0.72, "Si204 2p": 0.5, "O241 1s": 0.52, "N121 1s": 0.63, "O235 1s": 0.33}}, {"charge": "−1", "net_spin_moment_mu_B": 0, "Fermi levels at which our DFT code's HSE06 has it lowest of the charges that stayed at the defect, in eV over the valence edge of GaN where that layer comes nearest, in a gap of 3.21 eV": [2.61, 3.21], "place": "0.9 Å into the amorphous SiO₂ from interface 1", "new_bonds_angstrom": {"Ga136–H267": 1.54, "Ga150–Si185": 2.49}, "atoms_with_a_hole": [{"atom": "O247", "which": "5.2 Å from the defect's centre", "place": "1.1 Å into the amorphous SiO₂ from interface 1", "bonds_angstrom": {"Si201": 1.599, "Ga146": 1.803}, "bond_angles_degrees": [118], "iao_charge": -0.88, "O 1s shift, eV": {"HSE06": -1.85, "r²SCAN": -1.86, "PBEsol": -1.81}, "parts_of_PBEsol's_shift_eV": {"initial_state": -0.93, "final_state": -0.88}, "change_eV": {"HSE06": -0.37, "r²SCAN": -0.36, "PBEsol": -0.35}, "parts_of_PBEsol's_change_eV": {"initial_state": -0.36, "final_state": 0.01}}, {"atom": "Si185", "which": "2.9 Å from the defect's centre", "place": "1.7 Å into the amorphous SiO₂ from interface 1", "bonds_angstrom": {"O238": 1.621, "O243": 1.634, "O228": 1.654, "Ga150": 2.492}, "iao_charge": 1.44, "Si 2p shift, eV": {"HSE06": -2.08, "r²SCAN": -2.08, "PBEsol": -1.94}, "parts_of_PBEsol's_shift_eV": {"initial_state": -0.93, "final_state": -1.01}, "change_eV": {"HSE06": -1.38, "r²SCAN": -1.37, "PBEsol": -1.22}, "parts_of_PBEsol's_change_eV": {"initial_state": -0.62, "final_state": -0.6}}, {"atom": "Ga136", "which": "bonded to the added H", "place": "0.6 Å into the GaN from interface 1", "bonds_angstrom": {"H267": 1.545, "N129": 1.957, "N122": 1.978, "N121": 2.013}, "iao_charge": 0.64, "Ga 2p shift, eV": {"HSE06": -0.95, "r²SCAN": -0.9, "PBEsol": -0.89}, "parts_of_PBEsol's_shift_eV": {"initial_state": -0.93, "final_state": 0.04}, "change_eV": {"HSE06": -1.72, "r²SCAN": -1.59, "PBEsol": -1.53}, "parts_of_PBEsol's_change_eV": {"initial_state": -1.39, "final_state": -0.14}}], "near_atoms_angstrom": {"H267": [0.0, 0.0, 0.0], "Ga136": [-0.04, -0.07, -1.54], "O228": [-1.59, -0.39, 1.89], "O226": [0.29, 1.47, 2.27], "N121": [1.34, -1.41, -2.13], "N122": [0.35, 1.72, -2.29], "Si185": [-2.56, -1.16, 0.78], "Si189": [-1.28, 1.12, 2.41], "N129": [-1.74, -0.63, -2.32], "H156": [2.16, 2.13, -0.11], "O242": [-2.0, 2.24, 1.5], "O238": [-3.38, 0.03, 0.06], "Ga150": [-2.14, -2.34, -1.37], "Ga138": [2.12, 2.21, -1.64], "O266": [2.83, 0.98, 1.93], "Ga145": [-3.14, 0.56, -1.67], "Ga137": [3.14, -0.77, -1.67], "O247": [-3.92, 3.43, 0.18]}, "PBEsol's initial-state changes of the near atoms' lines, with no hole, eV": {"Ga136 2p": -1.39, "O228 1s": -0.48, "O226 1s": -0.41, "N121 1s": -0.77, "N122 1s": -0.96, "Si185 2p": -0.62, "Si189 2p": -0.33, "N129 1s": -0.58, "O242 1s": -0.4, "O238 1s": -0.45, "Ga150 2p": -1.05, "Ga138 2p": -0.54, "O266 1s": -0.35, "Ga145 2p": -0.44, "Ga137 2p": -0.61}}], "agreement_of_the_functionals_on_the_changes": {"margin": 0.1, "all methods": {"on_each_atom's_sign": {"agree": 9, "disagree": 0}, "on_each_pair's_order": {"agree": 35, "disagree": 0, "too_close_to_tell": 1}}, "r²SCAN against HSE06": {"on_each_atom's_sign": {"agree": 9, "disagree": 0}, "on_each_pair's_order": {"agree": 35, "disagree": 0, "too_close_to_tell": 1}, "mean_difference": -0.0244, "mean_absolute_difference_as_percent_of_the_mean_size": 3.7, "mean_absolute_difference_in_changes_between_atoms_as_percent_of_their_mean_size": 3.8}, "PBEsol against HSE06": {"on_each_atom's_sign": {"agree": 9, "disagree": 0}, "on_each_pair's_order": {"agree": 35, "disagree": 0, "too_close_to_tell": 1}, "mean_difference": -0.0422, "mean_absolute_difference_as_percent_of_the_mean_size": 7.9, "mean_absolute_difference_in_changes_between_atoms_as_percent_of_their_mean_size": 8.3}}, "median minutes for one hole on 32 CPUs, with each functional starting from the last one's orbitals": {"PBEsol": 6.2, "r²SCAN": 6.6, "HSE06": 54.0}, "run_times": ["single points of the ground state in VASP, in PBEsol, then r²SCAN, then HSE06, 4 runs (266 atoms): 3,525 to 7,727 s each on 32 vCPUs (AMD EPYC, Intel Xeon).", "single points with a core hole in VASP, in PBEsol, then r²SCAN, then HSE06, 19 runs (266 atoms): 2,601 to 6,075 s each on 32 vCPUs (AMD EPYC, Intel Xeon).", "single points with a core hole and no empty bands in VASP, from PBEsol's ground state, in PBEsol, 2 runs (266 atoms): 597 to 631 s each on 32 vCPUs (AMD EPYC, Intel Xeon)."]}